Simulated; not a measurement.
{"formula": "K3Na2SnP3", "space_group": "Cmce", "property": "point defect", "of": {"defect": "Tm on Na's site", "site": ["Na", "8d", 0.2446, 0, 0]}, "method": {"name": "r²SCAN+rVV10 supercell at one k-point, searched from several starting structures in PBEsol, corrected for its size, and set against HSE06's band edges, with the 4f electrons of Tm held in the core, as many as Tm³⁺ has", "program": "VASP 6.6.1, with our DFT code for the band edges and the permittivity, and pydefect 0.10.1 for the correction", "known_error": "This sort of defect wasn't checked systematically, but donors' levels deeper than 0.1 eV were 0.4 eV from measured ones on average, and anion vacancies' 0.6 eV; any level at which the 4f shell of Tm gains or loses an electron is missing, and so is any charge that needs one; formation energies were 0.5 eV off for Schottky and Frenkel pairs, nearly all in halides, and a like calculation of neutral oxygen vacancies was 0.8 eV off."}, "notes": ["Charges from +2 to −2 were calculated, in a supercell of 72 atoms whose images lie 10.5 Å apart. There, at one mean-value k-point, away from Γ, VASP relaxed 18 defect structures with PBEsol, and then, with r²SCAN+rVV10, the best at each charge that the defect held. A relaxation stops, often at its first step in the second functional, once it is predicted to gain under 4 meV more in the first or 8 meV in the second, and that gain is counted. One that runs out of steps may have up to 50 meV left. The size correction (after Kumagai and Oba) uses a static permittivity of 8.6 to 13.2 by axis. Of two sites it is on the one that is lowest at a charge of +2, by 0.28 eV in PBEsol. Its other charges were started only there, and on another site its levels may differ.", "Each charge's spin was chosen at a k-point that splits degenerate levels, and in PBEsol unless another came close there, so a higher one may be the true one. Only the nearest neighbours are listed, so longer bonds may be left out.", "The remaining notes are on the crystal's structure and ground state.", "The gap in r²SCAN+rVV10 is typically 20 to 30% too narrow, by our tests."], "caution": "Some of these results are doubtful; see the notes after them.", "values": {"host_band_gap_eV": 1.82, "stable_charges": null, "transition_levels": [{"charges": "+2/+1", "above_valence_band_eV": null, "below_conduction_band_eV": null}, {"charges": "+1/0", "above_valence_band_eV": null, "below_conduction_band_eV": null}], "formation_energy_with_fermi_level_at_valence_band_top_eV": {"+2": -0.71, "+1": null, "0": 1.91, "-2": 5.93}, "formation_energy_with_fermi_level_in_mid_gap_eV": null, "growth_for_these_energies": {"favours_the_defect": "most", "chemical_potentials_from_elements_at_0_K_eV": {"Tm": -2.66, "Na": -0.25}, "in_equilibrium_with": ["solid KSn from the Materials Project", "solid TmP from the Materials Project", "solid K₂NaP (structure by analogy)", "solid K₈SnP₄ (structure by analogy)"]}, "unpaired_electrons_outside_4f_shells": {"+2": 0, "+1": 1, "0": null}}, "structure": {"cell": {"a": 19.827, "b": 6.617, "c": 14.904}, "sites": [["K", "8f", 0, 0.2359, 0.1802], ["K", "16g", 0.1673, 0.228, 0.8239], ["Na", "8d", 0.0808, 0, 0], ["Na", "8d", 0.2446, 0, 0], ["Sn", "8d", 0.4114, 0, 0], ["P", "8f", 0, 0.2043, 0.407], ["P", "16g", 0.1583, 0.2205, 0.604]], "relaxed_in": "r²SCAN+rVV10", "starting_structure": "a calculated one from the Materials Project"}, "ground_state": {"method": "r²SCAN+rVV10", "program": "our DFT code", "energy_above_hull_meV_per_atom": 0, "magnetic_order": "none"}, "notes_on_the_results": {"notes": ["Aligned by the mean electrostatic potential, HSE06's valence-band top lies 0.27 eV below r²SCAN+rVV10's, and its conduction-band bottom 0.10 eV above r²SCAN+rVV10's, whose gap is 1.45 eV with the supercell's settings. These values leave out spin–orbit coupling, which hardly changes the ground state's gap. Unless it is said below, a deep level stays put while those edges move, so its depth changes by that edge's shift.", "The charges' crossing (+2/0) lies 1.31 eV above the valence-band top. No negative state was found to be stable in the gap (though the crossing (0/−2) lies only 0.19 eV inside the conduction band).", "At a charge of +2, it has 4 P at 2.69 to 2.76 Å, 1 Sn at 3.33 Å and 3 Na at 3.39 to 3.44 Å, where Na had 4 P at 2.87 to 2.96 Å, 3 Na at 3.25 to 3.32 Å, 1 Sn at 3.31 Å and 2 K at 3.39 Å (of which 2 K are now 3.63 Å away). At a charge of 0, it has 4 P at 2.61 to 2.81 Å, 1 Sn at 3.32 Å, 3 Na at 3.39 to 3.45 Å and 1 K at 3.58 Å, where Na had 4 P at 2.87 to 2.96 Å, 3 Na at 3.25 to 3.32 Å, 1 Sn at 3.31 Å and 2 K at 3.39 Å (of which 1 K is now 3.70 Å away). At a charge of +1 the defect has the localised electron. 26% of its orbital is on one Sn, with 38% in all on four P and 9% on one Tm, up to 4.6 Å away. The Sn's 4 bonds to P, of 2.50 to 2.61 Å, lengthen by between 0.07 and 0.19 Å.", "At a charge of −2 it or the atoms near it can rearrange, but the best such structure that was found misses being stable by 0.37 eV where it comes nearest: it has 4 P at 2.65 to 2.70 Å, 1 Sn at 3.30 Å and 3 Na at 3.38 to 3.41 Å, where Na had 4 P at 2.87 to 2.96 Å, 3 Na at 3.25 to 3.32 Å, 1 Sn at 3.31 Å and 2 K at 3.39 Å (of which 2 K are now 3.66 Å away).", "The following capture's numbers are only for information, and aren't settled, since the energy of one of its two charges isn't. At a charge of +1 the defect can capture a hole from the valence-band top, which frees 0.86 eV. The atoms then move, by 2.5 amu^½ Å in mass-weighted distance, and give 0.53 eV to phonons, so the emission peaks at 0.33 eV. Of that relaxation, 0.19 eV is the correction for the cell's size, mostly for the ions' polarisation beyond it. The motion and its forces are only those within the cell. By the forces that set off that motion, the phonons' mean energy is 29 meV, and so the Huang–Rhys factor is 18. That makes the band 0.29 eV wide at half its height in the cold, and 0.41 eV at 300 K. The two states' parabolas cross 0.05 eV up, which is the classical barrier to capture without light. Any error in HSE06's gap passes into these energies.", "The spin isn't settled, since with two unpaired electrons the charge of 0 lies only about 0.12 eV higher than with none. The 4f electrons of Tm are held in the core, so any band edge, level or trapping that they would bring is left out.", "At a charge of +1 the electron is loosely trapped. In our tests such ones came out up to 1.1 eV deeper than in HSE06, so that charge's energy and levels aren't settled. That charge may be the lowest in mid-gap, so the energy there isn't settled.", "These numbers aren't settled, and are only for information. The charges that came out stable are +2, +1 and 0. With the Fermi level at the valence-band top, the formation energy came out at 0.15 eV at a charge of +1. A localised carrier's energy is from an orbital of the distorted cell without it, and moves with its band edge from r²SCAN to HSE06. Counted from the valence-band top, the runs put the level (+2/+1) at 0.86 eV and the level (+1/0) at 1.76 eV. In mid-gap the formation energy came out at 1.06 eV.", "With the Fermi level less than 0.36 eV above the valence-band top its energy is below zero, so it would form until it had pushed the Fermi level back."]}, "run_times": {"this_property": ["Our DFT code, r²SCAN single point (36 atoms, 12 k-points): 25 s on 4 vCPUs (AMD EPYC).", "Our DFT code, r²SCAN single point (36 atoms, 48 k-points): 17 s on 16 vCPUs (AMD EPYC).", "Our DFT code, r²SCAN single point with band energies, 3 runs (36 atoms): from 10 s (24 k-points, bands at 4 k-points) to 27 s (12 k-points, bands at 59 k-points) on 16 vCPUs (AMD EPYC), summing to 57 s.", "Our DFT code, HSE06 single point with band energies (36 atoms, 6 k-points, bands at 2 k-points): 2.8 min on 32 vCPUs (Intel Xeon).", "Our DFT code, r²SCAN DFPT Γ-point phonons, permittivity and Born charges with their ground state (36 atoms, 16 k-points, further k-points of its own for the field's response): 3.0 min on 16 vCPUs (AMD EPYC).", "pydefect, finite-size charge corrections, 23 runs: 2 to 8 s each on 4 vCPUs, summing to 61 s.", "Its runs, timed or not, include those on the perfect crystal, and any on an element, but not those behind its hull of competing phases."]}}